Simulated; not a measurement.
{"formula": "BaVSe2S", "space_group": "Amm2", "property": "magnetic moments under pressure", "method": {"name": "r²SCAN, from cells of slightly less and more volume with the shape and atoms relaxed, at 0 K", "program": "dft", "known_error": "In our tests of r²SCAN on three strongly magnetic metals, the net moment's fall with pressure was within 12% of the measured one in two of them, but three times too small in YFe₂, and in 29 crystals whose d ln m/d ln V was 1 or more, another meta-GGA found no magnetic order in half, and typically differed by a factor of two in the rest."}, "notes": ["The remaining notes are on the crystal's structure and ground state.", "Without a U, r²SCAN can turn an insulating sulfide or selenide with moments into a metal, as r²SCAN did GaV₄S₈ in our tests, though most such metals had no gap in HSE06 either.", "r²SCAN can give a metal moments that are too large, or that the real one lacks, and can choose the wrong order."], "caution": "Some of these results are doubtful; see the notes after them.", "structure": {"cell": {"a": 5.948, "b": 6.874, "c": 11.991}, "sites": [["Ba", "2a", 0, 0, 0], ["Ba", "2b", 0.5, 0, 0.3332], ["V", "4c", 0.2549, 0, 0.6618], ["Se", "2a", 0, 0, 0.4971], ["Se", "2b", 0.5, 0, 0.8396], ["Se", "4d", 0, 0.2478, 0.2485], ["S", "4e", 0.5, 0.2385, 0.5915]], "relaxed_in": "r²SCAN", "starting_structure": "a calculated one from the Alexandria database"}, "values": {"log_moment_slope_with_log_volume": 0.26, "hydrostatic_bulk_modulus_GPa": 45.4}, "ground_state": {"method": "r²SCAN", "program": "dft", "energy_above_hull_meV_per_atom": 45, "magnetic_order": "ferromagnetic"}, "notes_on_the_results": {"notes": ["With 2% less and more volume (steps of 0.02 in ln V), and the shape and atoms relaxed, in the same magnetic order, the pressure changes by +0.95 and −0.86 GPa, which is a bulk modulus of 45.4 GPa. Each 1% of volume changes a by 0.24%, b by 0.35% and c by 0.41%.", "The integral of the spin density's size, which is 0.43 μB per atom, changes by −0.56% when squeezed and by +0.48% when stretched, so d ln m/d ln V is 0.26. The net moment changes by +0.002 and −0.001 μB per formula unit.", "Its elastic constants didn't settle whether the structure is mechanically stable, and these results are for it with its symmetry kept."]}, "run_times": {"this_property": ["r²SCAN relaxation in a fixed cell, 6 runs (10 atoms, 360 k-points, spin-polarised): from 43 s to 74 s (both of those: 3 steps) on 16 vCPUs (AMD EPYC), summing to 6.2 min."]}}